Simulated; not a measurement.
{"formula": "Ni5CuGa4", "space_group": "P4/mmm", "property": "relaxed structure and formation energy", "method": {"name": "r²SCAN", "program": "dft", "known_error": "On alloys and other crystals with few anions or none in our tests, it missed measured formation enthalpies by 0.05 eV per atom and volumes by 1.5% on average. Its competing phases and elements may have used any of our builds. Put on one zero, their energies agreed within 0.13 meV per atom in nine of ten, but about one magnetic run in fifty ended in another state."}, "notes": ["A learned potential took the relaxation's first steps, and DFT finished it. No distortion of lower symmetry was looked for, except any that an order of spins or orbitals brings, so the crystal may be unstable against one.", "The hull is built from a list of measured and predicted phases of these elements, in the same method. Most of those were relaxed by a learned potential and then loosely by DFT, which in a few left the potential's cell as it was.", "In our tests the cohesive energies of 22 transition metals missed by 0.4 eV per atom on average, and a compound carries its elements' errors in proportion.", "The states at the Fermi level are averaged over about 0.1 eV.", "A label such as Ni1 counts that element's sites, in the structure's order.", "The formation energy is relative to ferromagnetic fcc Ni, fcc Cu and α-Ga.", "Our list of phases has no other structure of this formula, so none was compared."], "values": {"formation_energy_eV_per_atom": -0.298, "energy_above_hull_meV_per_atom": 49, "cohesive_energy_eV_per_atom": 4.15, "band_gap_eV": 0.0, "states_at_fermi_level_per_eV_per_atom": 0.43, "unenhanced_sommerfeld_coefficient_mJ_per_K2_per_mol_of_atoms": 1.01, "density_g_per_cm3": 9.03, "volume_Å3_per_atom": 11.7, "magnetic_order": "none", "dimensions_of_bonding": 3, "is_polar": false, "nearest_neighbours_Å": {"Ni–Ga": 2.43, "Ni–Cu": 2.46}, "neighbours": {"Ni1": "8 Ga at 2.49 Å and 6 Ni (2 at 2.85 and 4 at 2.90 Å)", "Ni2": "8 Ga at 2.50 Å and 6 Ni (1 at 2.75, 1 at 2.85 and 4 at 2.90 Å)", "Ni3": "4 Ga at 2.43 Å, 4 Cu at 2.46 Å and 2 Ni at 2.74 and 2.75 Å", "Cu": "8 Ni at 2.46 Å, 2 Ga at 2.68 Å and 4 Cu at 2.90 Å", "Ga1": "8 Ni (4 at 2.49 and 4 at 2.50 Å) and 6 Ga (1 at 2.85, 1 at 2.86 and 4 at 2.90 Å)", "Ga2": "8 Ni (4 at 2.43 and 4 at 2.50 Å), 1 Cu at 2.68 Å and 5 Ga (1 at 2.86 and 4 at 2.90 Å)"}, "lowest_mixture_of_other_formulas": [{"formula": "Ni13Ga9", "space_group": "C2/m", "share_of_atoms": 0.55, "formation_energy_eV_per_atom": -0.376, "structure_is_from": "the Materials Project"}, {"formula": "NiGa", "space_group": "P6/mmm", "share_of_atoms": 0.35, "formation_energy_eV_per_atom": -0.402, "structure_is_by_analogy": true}, {"formula": "Cu", "share_of_atoms": 0.1}], "energy_above_that_mixture_meV_per_atom": 49}, "structure": {"cell": {"a": 2.897, "c": 13.941}, "sites": [["Ni", "1a", 0, 0, 0], ["Ni", "2g", 0, 0, 0.2044], ["Ni", "2g", 0, 0, 0.4018], ["Cu", "1d", 0.5, 0.5, 0.5], ["Ga", "2h", 0.5, 0.5, 0.1021], ["Ga", "2h", 0.5, 0.5, 0.3075]], "relaxed_in": "r²SCAN", "before_relaxation": {"source": "a calculated one from the Alexandria database", "space_group": "P4/mmm", "cell": {"a": 2.963, "c": 13.875}, "sites": [["Ni", "1a", 0, 0, 0], ["Ni", "2g", 0, 0, 0.2036], ["Ni", "2g", 0, 0, 0.4013], ["Cu", "1d", 0.5, 0.5, 0.5], ["Ga", "2h", 0.5, 0.5, 0.1018], ["Ga", "2h", 0.5, 0.5, 0.3072]]}}, "notes_on_the_results": {"notes": ["The NiGa in the mixture lies 41 meV per atom below a measured form, which is in space group Pm-3m (COD 1523760).", "No lower state came from starting with parallel spins."]}, "run_times": {"relaxation_and_ground_state": ["The learned potential PET-OMat, first guess at the structure, which DFT may not use (10 atoms): 9 s on 4 vCPUs (Intel Xeon).", "r²SCAN single point, 5 runs (10 atoms): from 14 s (288 k-points, light settings) to 29 s (288 k-points, spin-polarised, light settings) on 4 vCPUs (Intel Xeon), summing to 1.8 min.", "r²SCAN relaxation (10 atoms, 324 k-points, 6 steps): 21 s on 4 vCPUs (Intel Xeon).", "r²SCAN relaxation (10 atoms, 864 k-points, 5 steps): 20 s on 16 vCPUs (Intel Xeon).", "r²SCAN single point with band energies (10 atoms, 392 k-points, bands at 198 k-points): 11 s on 16 vCPUs (Intel Xeon).", "Together these used 17 vCPU-minutes."]}}